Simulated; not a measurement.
{"material": "amorphous La₄₉Zr₃₀Al₂₁ oxide", "family": "amorphous high-κ oxides", "design": {"base": "La", "second": "Al", "second_percent": 21, "third": "Zr", "third_percent": 30, "fourth": null, "fourth_percent": 0, "nitrogen": 0}, "nominal_atomic_percent": {"Al": 7.92, "La": 18.49, "O": 62.26, "Zr": 11.32}, "method": "One cell of this glass, which learned potentials quenched from the melt and DFT then relaxed. One cell's values scatter about the glass's. Springs kept the hot anions from pairing. So fast a quench leaves more disorder than a real glass has, and the composition may really crystallise or unmix. VASP then calculated the cells in r²SCAN+rVV10 at one k-point, without spin. A cell counts as relaxed if no force is over 0.15 eV/Å. A learned potential proposes how the ions follow a strain or a field, and directions in which it slides are pinned. That can leave one cell's modulus a fifth too high. The moduli are Voigt's averages, an upper bound. Neighbours are counted within 1.32 times the cation's usual distance to its three nearest anions, and their means are over the cations. The mean bond length averages each kind of bond's median. The formation energy is from the elements' crystals and molecules, whose runs had their own cutoff and k-meshes, with no correction. The electrons' responses are plain r²SCAN's. The spectrum is of independent electrons on a finer mesh, with the empty bands raised by HSE06's shift. Tauc's line is fitted where α is 30,000 to 200,000 per cm, and no gap is given where it ends well below the cells' lowest transitions. The index is at 633 nm, from ε∞ in a finite field, with that spectrum's dispersion.", "check_against_measurements": {"summary": "Against measurements on dense films and bulk glasses of oxides and oxynitrides, this method's mean error, and its root-mean-square error in a change, were: density 1% low and 5% (45 cases); Young's modulus 18% low and 21% (29 cases); index 1% high and 3% (34 cases); dielectric constant κ 3% low and 37% (76 cases); Tauc gap 13% low and 23% (31 cases, and 1 with no value). Over amorphous materials of all sorts, they were 1% high and 2% for 50 bond lengths, and 1% high and 13% for 53 coordination numbers. No formation energy or thermal conductivity was compared.", "properties": {"density": {"bar": "met", "least_change_taken_as_resolved": "12%"}, "Young's modulus": {"bar": "missed, with an error in a change of 21% (23% among films), against a bar of 11% and 64% for predicting no change", "least_change_taken_as_resolved": "26%"}, "refractive index": {"bar": "missed, with an error in a change of 4.1% among films, against a bar of 3.5% and 19% for predicting no change", "least_change_taken_as_resolved": "7%"}, "dielectric constant κ": {"bar": "missed, with an error in a change of 37% (45% among films), against a bar of 15% and 90% for predicting no change", "least_change_taken_as_resolved": "57%"}, "Tauc gap": {"bar": "missed, with an error in a change of 23%, against a bar of 9% and 39% for predicting no change", "least_change_taken_as_resolved": "26%"}, "mean bond length": {"bar": "missed, with an error in a change of 2.7% among films, against a bar of 2% and 22% for predicting no change", "least_change_taken_as_resolved": "4%"}, "mean coordination number": {"bar": "missed, with an error in a change of 13% (15% among films), against a bar of 10% and 69% for predicting no change", "least_change_taken_as_resolved": "17%"}}}, "known_limit": "In the comparison with measurements, five of nine films with much La or Zr had a calculated κ of 1.6 to 1.8 times the measured one, though two of LaLuO₃ had a third too little. So a rise in κ that comes from adding either may not be real.", "atoms_in_the_cell": {"Al": 8, "La": 18, "O": 61, "Zr": 11}, "density_g_per_cm3": 5.546, "youngs_modulus_gpa": 102.904, "mean_coordination": 6.378, "mean_bond_length_angstrom": 2.29, "formation_energy_ev_per_atom": -3.638, "static_dielectric_constant": 23.029, "refractive_index": 2.025, "tauc_gap_ev": 5.288, "bulk_modulus_gpa": 102.689, "shear_modulus_gpa": 38.599, "electronic_dielectric_constant": 3.981, "hse06_gap_between_levels_at_gamma_ev": 5.353, "failures": [], "structure_from_the_learned_potential": {"cubic_cell_side_angstrom": 11.225, "positions_angstrom": {"Al": [[3.393, 4.197, 4.703], [8.45, 4.257, 1.344], [1.238, 0.29, 0.724], [6.6, 1.262, 7.971], [5.768, 3.794, 6.616], [7.129, 10.15, 9.456], [7.359, 10.148, 6.607], [1.622, 0.017, 8.966]], "La": [[10.398, 0.179, 6.258], [4.24, 7.222, 4.552], [9.732, 11.137, 2.513], [6.899, 1.513, 4.57], [9.723, 1.904, 10.023], [9.704, 7.761, 5.836], [3.878, 11.149, 6.573], [4.493, 0.21, 1.949], [1.768, 7.806, 7.514], [7.36, 5.338, 4.078], [1.63, 8.351, 0.723], [1.719, 9.65, 4.174], [0.926, 3.453, 1.379], [1.313, 3.298, 7.694], [5.969, 7.329, 1.13], [10.257, 9.369, 9.714], [10.603, 5.631, 10.001], [7.194, 6.932, 8.957]], "O": [[5.677, 5.817, 10.451], [7.39, 3.542, 5.843], [10.892, 1.094, 0.71], [4.315, 3.915, 9.107], [5.939, 10.413, 5.583], [1.174, 10.51, 10.503], [3.687, 7.538, 11.025], [3.292, 8.865, 5.839], [8.073, 5.948, 1.729], [0.702, 7.521, 5.359], [3.225, 4.443, 0.334], [4.188, 7.374, 8.499], [3.904, 10.241, 0.075], [9.158, 6.341, 7.74], [6.25, 8.858, 10.297], [9.542, 4.833, 5.533], [6.86, 3.791, 0.765], [8.398, 9.644, 5.299], [0.665, 7.67, 9.78], [7.07, 11.125, 2.92], [5.449, 2.053, 6.886], [5.489, 2.301, 2.876], [7.893, 0.562, 6.998], [10.231, 3.613, 8.312], [5.289, 5.545, 2.581], [10.012, 7.069, 3.556], [3.415, 0.435, 4.049], [3.047, 3.4, 3.145], [2.488, 1.546, 0.777], [1.188, 3.248, 10.152], [9.066, 7.399, 10.644], [0.144, 6.428, 1.288], [6.677, 7.412, 4.812], [10.886, 9.159, 7.396], [1.962, 5.545, 8.553], [0.372, 1.869, 3.186], [7.721, 9.174, 8.038], [2.737, 1.377, 8.707], [2.852, 2.965, 5.833], [5.791, 11.032, 8.658], [4.994, 4.663, 5.296], [2.211, 7.613, 2.929], [2.477, 5.659, 4.798], [1.614, 0.243, 5.887], [5.08, 8.875, 2.894], [8.188, 4.819, 9.672], [1.729, 10.429, 1.987], [8.584, 3.585, 2.988], [2.769, 9.926, 8.444], [6.494, 4.853, 7.82], [7.851, 8.559, 2.218], [7.383, 2.366, 9.038], [10.782, 10.197, 4.243], [0.029, 0.677, 8.522], [4.977, 2.393, 0.032], [8.472, 10.978, 10.144], [9.893, 3.857, 0.423], [0.25, 4.458, 3.4], [10.474, 9.215, 1.093], [9.202, 1.374, 4.466], [0.172, 2.463, 5.795]], "Zr": [[8.641, 4.408, 7.402], [3.628, 5.814, 9.737], [4.246, 9.141, 9.77], [1.904, 1.764, 4.485], [6.872, 9.299, 3.807], [6.353, 3.865, 10.015], [0.773, 6.376, 3.654], [9.541, 7.481, 1.563], [10.167, 3.219, 4.343], [3.188, 2.59, 10.323], [4.79, 3.738, 1.741]]}}, "structure_relaxed_by_dft": {"cubic_cell_side_angstrom": 11.203, "positions_angstrom": {"Al": [[3.392, 4.19, 4.691], [8.43, 4.244, 1.336], [1.238, 0.29, 0.726], [6.595, 1.262, 7.949], [5.741, 3.789, 6.608], [7.115, 10.135, 9.446], [7.348, 10.131, 6.592], [1.611, 0.006, 8.94]], "La": [[10.376, 0.168, 6.244], [4.249, 7.202, 4.544], [9.707, 11.114, 2.507], [6.88, 1.525, 4.558], [9.731, 1.911, 9.999], [9.664, 7.744, 5.82], [3.872, 11.144, 6.557], [4.481, 0.196, 1.957], [1.761, 7.786, 7.487], [7.367, 5.329, 4.072], [1.639, 8.333, 0.728], [1.718, 9.634, 4.172], [0.919, 3.458, 1.368], [1.327, 3.287, 7.678], [5.964, 7.318, 1.133], [10.235, 9.353, 9.699], [10.591, 5.622, 9.968], [7.18, 6.916, 8.943]], "O": [[5.658, 5.791, 10.442], [7.366, 3.536, 5.847], [10.865, 1.083, 0.707], [4.286, 3.896, 9.073], [5.934, 10.405, 5.564], [1.178, 10.49, 10.484], [3.668, 7.514, 10.989], [3.292, 8.852, 5.823], [8.056, 5.935, 1.718], [0.69, 7.491, 5.362], [3.198, 4.427, 0.326], [4.188, 7.352, 8.482], [3.896, 10.193, 0.088], [9.133, 6.331, 7.716], [6.239, 8.842, 10.281], [9.502, 4.831, 5.509], [6.851, 3.774, 0.756], [8.388, 9.638, 5.282], [0.674, 7.661, 9.766], [7.03, 11.113, 2.896], [5.438, 2.043, 6.868], [5.466, 2.325, 2.89], [7.891, 0.558, 6.989], [10.216, 3.593, 8.269], [5.27, 5.549, 2.577], [9.988, 7.043, 3.552], [3.406, 0.43, 4.049], [3.029, 3.404, 3.132], [2.487, 1.546, 0.785], [1.163, 3.225, 10.131], [9.045, 7.386, 10.628], [0.155, 6.393, 1.282], [6.7, 7.402, 4.808], [10.865, 9.14, 7.384], [1.936, 5.527, 8.519], [0.356, 1.848, 3.173], [7.702, 9.16, 8.025], [2.722, 1.367, 8.686], [2.866, 2.949, 5.815], [5.778, 11.013, 8.642], [4.989, 4.666, 5.281], [2.213, 7.597, 2.936], [2.472, 5.649, 4.81], [1.606, 0.242, 5.884], [5.075, 8.855, 2.888], [8.181, 4.806, 9.638], [1.741, 10.413, 1.988], [8.57, 3.567, 2.977], [2.761, 9.904, 8.422], [6.457, 4.849, 7.818], [7.85, 8.555, 2.21], [7.384, 2.393, 8.982], [10.754, 10.173, 4.237], [0.012, 0.662, 8.513], [4.967, 2.394, 0.026], [8.454, 10.975, 10.128], [9.874, 3.851, 0.416], [0.275, 4.435, 3.413], [10.466, 9.194, 1.098], [9.178, 1.374, 4.464], [0.188, 2.464, 5.776]], "Zr": [[8.603, 4.393, 7.407], [3.615, 5.795, 9.708], [4.242, 9.122, 9.737], [1.892, 1.766, 4.467], [6.86, 9.292, 3.796], [6.333, 3.85, 9.996], [0.778, 6.358, 3.659], [9.53, 7.459, 1.563], [10.144, 3.216, 4.339], [3.174, 2.571, 10.304], [4.766, 3.746, 1.739]]}}, "run_times": ["melt and quench on the learned potential PET-MAD-S 1.6 (with VASP's single points, to correct its pressure), 6 runs (98 to 101 atoms): 6,101 to 9,635 s each on 4 vCPUs (AMD EPYC).", "r²SCAN+rVV10 relaxation in VASP, 6 runs (98 to 101 atoms): 407 to 1,795 s each on 16 vCPUs (AMD EPYC, Intel Xeon).", "r²SCAN response to a field in VASP, 4 runs (98 to 101 atoms): 1,779 to 4,041 s each on 16 vCPUs (AMD EPYC, Intel Xeon).", "r²SCAN+rVV10 force constants in VASP, 4 runs (98 to 101 atoms): 794 to 1,598 s each on 16 vCPUs (AMD EPYC, Intel Xeon).", "r²SCAN+rVV10 elastic constants in VASP, 6 runs (98 to 101 atoms): 1,569 to 2,097 s each on 16 vCPUs (AMD EPYC, Intel Xeon).", "HSE06 levels in VASP, 4 runs (98 to 101 atoms): 339 to 646 s each on 16 vCPUs (AMD EPYC, Intel Xeon).", "r²SCAN optical spectrum in VASP, 4 runs (98 to 101 atoms): 1,279 to 1,705 s each on 16 vCPUs (AMD EPYC)."]}